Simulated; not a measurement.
{"formula": "YSc2S4", "space_group": "Cmcm", "property": "Bader charges", "method": {"name": "r²SCAN, with Bader's analysis of the density", "program": "our DFT code", "known_error": "In our tests on over 100 crystals, our DFT code's and VASP's mean charges of an element differed by 0.01 e in the median, and by about 0.3 e at most, in perchlorates, where our DFT code's match a calculation with all the electrons."}, "notes": ["Sites are numbered by element in the order of the structure's list, and are given only where an element's atoms differ by 0.05 e or more.", "A Bader charge is not an oxidation state: in a salt it's usually smaller, and in an alloy it also counts how the atoms share the space.", "Our own script averages the atoms' charges, and gives any maximum of the density on a bond between two like atoms of a non-metal or metalloid to those atoms.", "Electrons between the atoms, as in an electride, count as an atom's unless the density has a maximum there."], "values": {"mean_charges_e": {"Y": 2.0, "Sc": 1.78, "S": -1.39}, "charges_of_unlike_sites_e": {"S1": -1.43, "S2": -1.34, "S3": -1.4}, "mean_basin_volumes_Å3": {"Y": 14.7, "Sc": 10.4, "S": 26.6}}, "structure": {"cell": {"a": 3.686, "b": 12.179, "c": 12.655}, "sites": [["Y", "4c", 0, 0.1228, 0.25], ["Sc", "8f", 0, 0.3718, 0.0653], ["S", "4a", 0, 0, 0], ["S", "4c", 0, 0.458, 0.25], ["S", "8f", 0, 0.2727, 0.6178]], "relaxed_in": "r²SCAN", "starting_structure": "a calculated one from the Alexandria database"}, "ground_state": {"method": "r²SCAN", "program": "our DFT code", "energy_above_hull_meV_per_atom": 19, "magnetic_order": "none"}, "run_times": {"this_property": ["Our DFT code, r²SCAN single point with Bader charges (14 atoms, 324 k-points): 13 s on 16 vCPUs (AMD EPYC)."]}}